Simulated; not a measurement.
{"formula": "La2Rh4ZnGa3", "space_group": "P-4m2", "property": "plasma frequency and Fermi velocity", "method": {"name": "r²SCAN", "program": "The DFT code and BoltzTraP2 26.3.1", "known_error": "In our tests on 28 metals, its plasma frequencies missed the measured ones by 13% in the median and were mostly too high, most of all in the magnets Fe and FeSn, at 1.7 and 2.6 times the measured."}, "notes": ["BoltzTraP2 interpolated the bands from 126 irreducible k-points. The sums over the Fermi surface are at 300 K, without spin–orbit coupling. The plasma frequency is Drude's, unscreened. All electrons are taken to have one mean free path λ, which isn't calculated. Correlations that make electrons heavier are left out."], "structure": {"cell": {"a": 4.318, "c": 10.054}, "sites": [["La", "2g", 0, 0.5, 0.2408], ["Rh", "1a", 0, 0, 0], ["Rh", "1b", 0.5, 0.5, 0], ["Rh", "2g", 0, 0.5, 0.6287], ["Zn", "1c", 0.5, 0.5, 0.5], ["Ga", "1d", 0, 0, 0.5], ["Ga", "2g", 0, 0.5, 0.8775]], "relaxed_in": "r²SCAN", "starting_structure": "a calculated one from the Alexandria database"}, "values": {"plasma_frequency_eV": 3.37, "rms_fermi_velocity_1e5_m_per_s": 4.34, "resistivity_times_mean_free_path_1e-16_ohm_m2": 19.8, "lowest_plasma_frequency_eV": 2.63, "highest_plasma_frequency_eV": 3.69, "resistivity_times_mean_free_path_along_best_axis_1e-16_ohm_m2": 16.6, "resistivity_times_mean_free_path_along_worst_axis_1e-16_ohm_m2": 31.7}, "ground_state": {"method": "r²SCAN", "program": "dft", "energy_above_hull_meV_per_atom": 11, "magnetic_order": "none"}, "notes_on_the_results": {"notes": ["The plasma frequency is 3.69 eV in the ab plane and 2.63 along c, with a root mean square of 3.37. On their own k-mesh, these sums have 0.43 states per eV and atom at the Fermi level.", "The resistivity times λ is 16.6 × 10⁻¹⁶ Ω m² in the ab plane and 31.7 along c, with a harmonic mean of 19.8."]}, "run_times": {"this_property": ["r²SCAN single point with band energies (10 atoms, 256 k-points, bands at 50 k-points): 27 s on 4 vCPUs (AMD EPYC).", "r²SCAN single point with band energies, 2 runs (10 atoms, 256 k-points): 15 s (bands at 126 k-points) and 30 s (bands at 320 k-points) on 16 vCPUs (AMD EPYC).", "BoltzTraP2, band interpolation and Boltzmann transport, 2 runs (10 atoms, 10 bands): 4 s (50 irreducible k-points) and 4 s (126 irreducible k-points) on 4 vCPUs (AMD EPYC).", "Together these used 14 vCPU-minutes."]}}